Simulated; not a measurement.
{"formula": "Ti3PtAl2C", "space_group": "Fd-3m", "property": "optical response and colour of a metal", "method": {"name": "r²SCAN", "program": "dft", "known_error": "In our tests on 21 metals, its reflectance near 633 nm missed the measured one by 4 percentage points in the median, but by 19 to 28 in copper, TiN and AuAl₂, and in an earlier test by 38 in VN."}, "notes": ["The spectrum is that of independent particles, without local fields or spin–orbit coupling. The free electrons' damping isn't calculated, but taken as 0.1 eV. The transitions between bands are smeared by 0.1 eV, and their lifetimes, which would smooth peaks and dips, are left out.", "A reflectance is a flat surface's at normal incidence, and the colour is that of its mirror reflection in daylight. They and ε are means over polarisations. The film is free-standing and has that mean ε, and the sunlight is AM1.5G. The sphere is far smaller than the wavelength, and a value for a range is a mean over photon energy.", "The lowest plasmon is taken as the first energy at which ε₁ rises through zero with an ε₂ under 2, or under 5 if that zero is sharp. The strongest peak of energy loss can lie far higher. Over 8 eV ε₁ often grazes zero, so the plasmon can be many eV wide, and another zero could have counted. Its energy hasn't been tested against measurement."], "structure": {"origin_choice": 2, "cell": {"a": 11.606}, "sites": [["Ti", "48f", 0.4401, 0.125, 0.125], ["Pt", "16c", 0, 0, 0], ["Al", "32e", 0.21, 0.21, 0.21], ["C", "16d", 0.5, 0.5, 0.5]], "relaxed_in": "r²SCAN", "starting_structure": "a guess, made by putting other elements into another crystal's structure, and relaxing or resizing it with learned potentials"}, "values": {"unscreened_plasma_energy_of_free_electrons_eV": 1.84, "lowest_plasmon_eV": 18.49, "interband_onset_eV": null, "reflectance_percent": {"450 nm": 41, "550 nm": 46, "633 nm": 54, "650 nm": 54}, "permittivity_at_633_nm": {"ε1": -0.46, "ε2": 20}, "interband_ε2": {"0.5 eV": 63, "0.75 eV": 56, "1 eV": 34, "1.25 eV": 21, "1.5 eV": 22, "2 eV": 19, "3 eV": 13, "5 eV": 10}, "plasmonic_quality_−ε1/ε2_at_633_nm": 0.02, "colour_CIELAB": {"L*": 75, "a*": 3, "b*": 6, "C*": 7}, "sunlight_absorbed_by_an_opaque_piece_percent": 47, "daylight_through_a_10_nm_film_percent": 29, "absorption_of_a_small_sphere_in_water_um2_per_um3": {"400 to 700 nm": 16, "700 to 1350 nm": 5.4}, "mean_interband_ε2_from_800_to_2500_nm": 38}, "ground_state": {"method": "r²SCAN", "program": "dft", "energy_above_hull_meV_per_atom": 0, "magnetic_order": "none"}, "notes_on_the_results": {"notes": ["The mean ε₁ first rises through zero at 0.33 eV, but with an ε₂ of 83 that is too damped to count as a plasmon. The lowest zero that is sharp, or has little loss, is the plasmon at 18.49 eV.", "Up to 8 eV, the mean ε₂ of the transitions between bands has a local peak of 11 at 5.6 eV. It is already over 1 at 0.3 eV, the lowest energy that is looked at, so no onset is given. A clear window, in which it stays under 1 just above the plasmon, is looked for only where the plasmon lies under 5 eV.", "Between 0.5 and 5 eV, a small sphere of it in water absorbs with its most prominent peak at 4.08 eV, where its cross-section for each volume is 40 μm² per μm³ and ε is 1.2 + 8.2i. The sphere's plasmon needs ε₁ near −3.5 and a small ε₂."]}, "run_times": {"this_property": ["r²SCAN single point with independent-particle optics (28 atoms, 6×6×6 k-mesh, 331 bands, k·p interpolation between the k-points): 93 s on 4 vCPUs (AMD EPYC)."]}}